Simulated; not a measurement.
{"formula": "FrTl5Cl6", "space_group": "C2/m", "property": "refractive index and optical absorption", "method": {"name": "r²SCAN+rVV10 by independent particles, moved to HSE06's gap, without excitons, local fields, phonons or spin–orbit coupling", "program": "dft", "known_error": "In our tests on 54 crystals with direct gaps over 1.2 eV, it missed the refractive index measured below the gap by 3% on average, while Abbe numbers were about a quarter too high, and absorption near the edge was often only half the measured."}, "notes": ["If p, d or f levels of Tl form a band edge, spin–orbit coupling mixes them, which can shrink the spread between polarisations.", "The onsets share the error of HSE06's gap. In our tests on ten halides of Tl or Pb, HSE06 without spin–orbit coupling missed the measured gap by 0.3 eV on average, either way.", "In our tests on five halides of Tl or Pb, HSE06's gap with the coupling was 0.4 to 1.0 eV narrower than the measured one.", "Coordinates of k are in the reciprocal axes of the conventional cell.", "The remaining notes are on the crystal's structure and ground state.", "Nearly all the compounds of Fr from which the hull is built are copies of like elements' compounds, so a missing competing phase is likelier than usual.", "Without spin–orbit coupling, the gap in r²SCAN+rVV10 of a halide of Tl or Pb is typically about 10% too narrow.", "With spin–orbit coupling a gap in r²SCAN+rVV10 is usually too narrow, so it needn't be nearer the real one than the gap without."], "caution": "Some of these results are doubtful; see the notes after them.", "values": {"refractive_index_at_long_wavelengths": 1.99, "electronic_permittivity": 3.97, "refractive_index_at_589_nm": 2.07, "refractive_index_at_589_nm_by_polarisation": {"at 26° from a": 2.06, "along b": 2.07, "at 45° from c": 2.07}, "birefringence_at_long_wavelengths": 0.011, "birefringence_at_589_nm": 0.011, "abbe_number": 19, "onset_of_direct_absorption_at_1_per_μm_eV": 3.8, "onset_above_band_gap_eV": 0.12, "onset_of_direct_absorption_at_10_per_μm_eV": 4.37, "direct_absorption_at_589_nm_per_μm": 0, "efficiency_of_an_ideal_solar_cell_0.5_μm_thick_by_direct_absorption_percent": 0.3}, "structure": {"cell": {"a": 7.991, "b": 13.437, "c": 7.96, "beta": 108.52}, "sites": [["Fr", "2a", 0, 0, 0], ["Tl", "2d", 0, 0.5, 0.5], ["Tl", "4g", 0, 0.3291, 0], ["Tl", "4h", 0, 0.1586, 0.5], ["Cl", "4i", 0.2854, 0, 0.764], ["Cl", "8j", 0.2298, 0.3219, 0.7294]], "relaxed_in": "r²SCAN+rVV10", "starting_structure": "a guess, made by putting other elements into another crystal's structure, with its cell estimated from like compounds, by learned potentials and a fit to DFT's volumes"}, "ground_state": {"method": "r²SCAN+rVV10", "program": "dft", "energy_above_hull_meV_per_atom": 46, "magnetic_order": "none"}, "notes_on_the_results": {"notes": ["Every transition is moved up by 0.55 eV, which makes the least direct gap 3.74 eV, as in HSE06. The band gap in HSE06 is 3.68 eV, and without phonons nothing is absorbed between the two.", "The transition across r²SCAN+rVV10's least direct gap, at the zone-boundary point k = (0, 1, 0), is allowed: its Kane energy 2|p|²/m is 1.43 eV, as a mean over polarisations.", "Some polarisation reaches 1 per μm at 3.76 eV, and at 3.84 eV all of them do, a spread of 0.08 eV. The first polarisation lies perpendicular to the bc plane and the last along b, 90° apart.", "Up to 11 eV, the mean ε₂, smoothed by 0.1 eV, has peaks of 7.2 at 6.2 eV and 3.3 at 8.8 eV.", "Spin–orbit coupling, which is left out, narrows the least direct gap by 0.24 eV, and may move the onsets by as much."]}, "run_times": {"this_property": ["HSE06 single point with band energies (12 atoms, 18 k-points, bands at 6 k-points): 24 s on 16 vCPUs (Intel Xeon).", "r²SCAN+rVV10 single point with independent-particle optics, 2 runs (12 atoms, 45 k-points): 56 s (1 k-point for the optics, 29 empty bands) and 18 min (70 empty bands, k·p interpolation between the k-points) on 4 vCPUs (Intel Xeon).", "Together these used 81 vCPU-minutes."]}}